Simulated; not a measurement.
{"formula": "TiWCo6", "space_group": "Cmmm", "property": "Bader charges", "method": {"name": "r²SCAN, with Bader's analysis of the density", "program": "our DFT code", "known_error": "In our tests on over 100 crystals, our DFT code's and VASP's mean charges of an element differed by 0.01 e in the median, and by about 0.3 e at most, in perchlorates, where our DFT code's match a calculation with all the electrons."}, "notes": ["Sites are numbered by element in the order of the structure's list, and are given only where an element's atoms differ by 0.05 e or more.", "A Bader charge is not an oxidation state: in a salt it's usually smaller, and in an alloy it also counts how the atoms share the space.", "Our own script averages the atoms' charges, and gives any maximum of the density on a bond between two like atoms of a non-metal or metalloid to those atoms.", "Electrons between the atoms, as in an electride, count as an atom's unless the density has a maximum there.", "The values leave out spin–orbit coupling.", "The remaining notes are on the crystal's structure and ground state.", "r²SCAN puts the magnetic metals Cr, Fe and Co too low in energy beside many of their compounds, so one that has been made can seem unstable, most of all where that element is among its competing phases.", "r²SCAN can give a metal moments that are too large, or that the real one lacks, and can choose the wrong order."], "values": {"mean_charges_e": {"Ti": 1.4, "W": 0.72, "Co": -0.35}, "charges_of_unlike_sites_e": {"Co1": -0.39, "Co2": -0.39, "Co3": -0.26, "Co4": -0.37, "Co5": -0.36, "Co6": -0.4, "Co7": -0.31}, "mean_basin_volumes_Å3": {"Ti": 8.7, "W": 13.3, "Co": 11.5}}, "structure": {"cell": {"a": 7.156, "b": 10.086, "c": 10.09}, "sites": [["Ti", "4i", 0, 0.2542, 0], ["Ti", "4k", 0, 0, 0.2534], ["W", "4j", 0, 0.2495, 0.5], ["W", "4l", 0, 0.5, 0.2487], ["Co", "2a", 0, 0, 0], ["Co", "2b", 0.5, 0, 0], ["Co", "2c", 0.5, 0, 0.5], ["Co", "2d", 0, 0, 0.5], ["Co", "8n", 0, 0.2507, 0.2513], ["Co", "16r", 0.2515, 0.3758, 0.1251], ["Co", "16r", 0.248, 0.3744, 0.3759]], "relaxed_in": "r²SCAN", "starting_structure": "a calculated one from the Alexandria database"}, "ground_state": {"method": "r²SCAN", "program": "our DFT code", "energy_above_hull_meV_per_atom": 90, "magnetic_order": "ferrimagnetic"}, "run_times": {"this_property": ["Our DFT code, r²SCAN single point with Bader charges (32 atoms, 256 k-points, spin-polarised): 5.8 min on 16 vCPUs (Intel Xeon)."]}}